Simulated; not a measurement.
{"material": "amorphous SiO₂/largely crystalline HfO₂ with an oxide layer of 50% Bi and 50% Sc, at 3.6×10¹⁴ cations/cm²", "family": "thinner and thicker dipole layers between amorphous silica and largely crystalline hafnia", "design": {"dopant": "Sc", "codopant": "Bi", "share": 50, "cations": 4}, "added_cations_1e14_per_cm2": {"Bi": 1.81, "Sc": 1.81}, "method": "Learned potentials made this structure. NEP89 quenched the two films, and PET-MAD relaxed them, and then, with every mass set to 25 u, melted the middle of the stack at 5000 K, held it at 3200 K for 4.5 ps, cooled it to 1400 K in 9 ps and then to 100 K, and relaxed it. r²SCAN at 500 eV (PAW, Γ point, dipole correction) then relaxed it for up to 12 steps, towards 0.12 eV/Å. Atoms tagged 0 stayed where the potentials put them, and those tagged 2 moved as one body. The undoped stacks' and crystalline oxides' values were calculated beforehand in the DFT code, with the same PAW files. A threshold shift is the vacuum step of a blank, which is the same stack with a layer of HfO₂, less this stack's. The blank's layer has as many cations as this one. What HSE06 adds to the blank is taken from a blank with eight. No cell was tested for whether bonds still join the silica to the hafnia.", "check_against_measurements": "At this dose the method failed its check. With La, Al and Y, mean shifts from the blank were 0.165 V off, where predicting no shift gives 0.166, though the three came out in the measured order. From the stack with no layer, which wasn't the check's zero, they were 0.05 V off. The measured values were interpolated or scaled from other doses, and the other elements and quantities are unchecked at this one. No measured shift was compared for Bi. Measured with Sc alone, in other stacks: −0.05 V for a whole film of its oxide, with fixed charge taken out (Adachi et al., ECS Transactions 11(4), 157, 2007).", "limits": "There is no silicon channel, gate metal or fixed charge, and the layer was put at the interface by hand. The potentials have no explicit long-range electrostatics. PET-MAD's energies favour large dipoles more than r²SCAN's do, so it probably exaggerates differences between layers. The slab's free faces can set its gap. The melt's height is fixed by an assumed volume for each oxide, which the added thickness mostly repeats.", "note": "This is one small glass. Its step scatters from glass to glass by 0.6 to 1.2 V, depending on the layer, so only the mean of many is a prediction. A state's shares are as the DFT code divides it among the atoms, and another division would give other shares.", "zero_of_the_shifts": "The blank only adds HfO₂ to HfO₂, which should shift nothing, yet its vacuum step lies 0.21 ± 0.05 V from that of the stack with no layer, for an unknown cause. So the zero of these shifts is unsure by about that much, and those from the blank were mostly more negative than the measured ones.", "threshold_shift_of_all_cells_V": {"mean": -0.332, "standard_error": 0.062, "cells": 126, "mean_from_the_stack_with_no_layer": -0.119}, "r2SCAN": {"vacuum_step_hafnia_less_silica_eV": -1.039, "slab_gap_eV": 3.892, "highest_filled_state_shares": {"O": 0.95, "Si": 0.0, "Hf": 0.05, "Sc": 0.0, "Bi": 0.0}, "lowest_empty_state_shares": {"O": 0.44, "Si": 0.01, "Hf": 0.1, "Sc": 0.05, "Bi": 0.39}, "threshold_shift_V": -0.503, "largest_force_left_eV_per_angstrom": 0.106, "dopants": {"Bi": {"effective_coordination_number": 3.16, "oxygen_bond_angstrom": 2.16, "share_of_its_oxygens_on_Si": 0.29, "share_of_its_oxygens_on_Hf": 0.71}, "Sc": {"effective_coordination_number": 5.35, "oxygen_bond_angstrom": 2.091, "share_of_its_oxygens_on_Si": 0.18, "share_of_its_oxygens_on_Hf": 0.82}}, "Si_O_Si_bridges": 44, "oxygens_on_one_Si": 8, "O_O_bonds": 0}, "structure_from_the_learned_potentials": {"cell_angstrom": [10.5, 10.5, 28.0], "elements": "O Si Si Si O O O Si O O O O O O O Si O O Si Si O O Si O O Si O O Si O Si O Si O Si O O O Si O O O O O Si Si O O O Si O O O O Si O O Si O O O O O Si O Si O Si Si Si O O O O O Hf O Hf O O Hf Hf Hf Hf Hf O O O Hf O O O O Hf O Hf O O O O O O O O O O O O O Hf O Hf Hf O Hf Hf O O O O Hf Hf O O O Hf O O Hf O Hf Hf Hf O O O Hf O O O O Hf O O O O Sc Bi Sc O Bi O O O", "tags": "1110101001101010110001001000111010000111111011110110101010000101001110101111211111112121212222212212122212221221222111112111222111222211221221211111111111", "positions_angstrom": [[0.36, 8.57, 13.192], [7.157, 9.563, 10.394], [0.893, 9.624, 12.007], [6.634, 8.382, 7.48], [6.8, 6.845, 13.687], [3.826, 2.789, 8.795], [8.642, 10.198, 10.162], [9.465, 2.589, 8.248], [0.504, 2.255, 7.784], [9.032, 5.665, 13.242], [0.751, 8.723, 10.61], [0.215, 10.23, 7.742], [9.417, 6.856, 10.835], [9.564, 5.928, 6.06], [6.116, 0.166, 10.928], [0.152, 10.073, 6.106], [2.376, 5.586, 12.388], [8.249, 6.04, 15.728], [8.408, 1.641, 5.811], [4.251, 2.934, 7.255], [5.741, 6.997, 7.482], [4.141, 1.938, 11.198], [5.97, 5.375, 7.403], [7.142, 5.053, 6.339], [7.661, 4.924, 11.146], [5.689, 0.572, 6.073], [8.088, 7.968, 6.937], [10.138, 7.206, 8.371], [9.813, 0.776, 10.472], [2.876, 7.869, 13.577], [6.424, 4.246, 10.348], [8.391, 1.663, 7.446], [3.76, 3.256, 10.337], [6.766, 9.087, 8.922], [2.854, 0.858, 6.119], [1.548, 0.157, 5.447], [4.211, 0.313, 5.403], [0.891, 0.756, 9.932], [0.171, 7.334, 9.919], [6.2, 8.28, 16.756], [4.835, 4.434, 10.769], [10.146, 8.011, 17.178], [2.252, 3.747, 10.585], [4.683, 4.481, 6.956], [9.11, 5.488, 11.65], [6.057, 7.864, 12.688], [4.768, 7.017, 12.126], [9.325, 2.202, 9.838], [3.076, 2.492, 6.194], [7.76, 5.69, 14.244], [1.382, 6.247, 10.041], [6.43, 4.784, 8.839], [10.463, 4.576, 11.458], [9.149, 4.119, 7.851], [3.559, 6.489, 13.076], [2.651, 0.53, 7.729], [2.184, 10.366, 12.604], [9.586, 7.378, 6.838], [9.504, 0.503, 5.412], [8.792, 3.213, 5.412], [6.974, 1.133, 5.222], [6.609, 2.642, 10.49], [6.045, 9.573, 6.567], [5.731, 1.634, 11.438], [5.433, 1.809, 7.11], [8.686, 4.574, 6.358], [10.186, 0.321, 12.0], [1.48, 8.158, 14.34], [1.488, 5.051, 11.131], [1.196, 0.878, 8.363], [5.993, 1.894, 12.99], [10.424, 8.464, 5.94], [10.014, 0.196, 16.882], [1.777, 1.765, 15.335], [9.98, 2.737, 16.999], [8.778, 6.533, 17.501], [10.139, 1.273, 20.962], [4.937, 1.443, 17.428], [4.961, 7.799, 19.104], [8.41, 5.07, 18.79], [6.531, 9.75, 15.277], [10.096, 3.824, 18.663], [10.041, 9.348, 18.664], [6.616, 9.298, 18.676], [6.639, 5.052, 22.351], [4.94, 0.681, 15.306], [4.89, 9.004, 22.715], [5.072, 2.67, 19.03], [4.89, 7.636, 21.245], [4.491, 3.12, 15.886], [3.135, 3.802, 20.765], [6.639, 6.52, 20.956], [10.142, 3.802, 20.768], [10.138, 5.051, 22.354], [3.137, 1.273, 20.96], [6.247, 2.57, 14.826], [4.886, 3.755, 22.716], [1.392, 9.001, 22.717], [6.608, 0.221, 17.195], [10.138, 6.521, 20.961], [4.885, 10.399, 18.918], [1.391, 3.754, 22.728], [1.388, 0.944, 22.778], [8.389, 0.947, 22.776], [1.625, 9.519, 15.219], [8.385, 6.199, 22.774], [6.646, 3.8, 20.768], [4.89, 0.945, 22.77], [7.036, 4.252, 14.283], [4.89, 2.386, 21.244], [6.646, 9.049, 20.762], [1.137, 1.449, 17.266], [1.388, 7.636, 21.242], [1.388, 6.197, 22.775], [8.39, 7.638, 21.243], [1.498, 7.001, 17.247], [8.379, 2.599, 19.104], [6.762, 2.748, 16.966], [7.752, 1.159, 15.12], [3.115, 5.677, 17.102], [10.139, 10.298, 22.348], [3.031, 9.557, 18.724], [1.428, 7.932, 19.106], [4.102, 5.634, 14.349], [3.141, 6.522, 20.96], [6.641, 10.301, 22.347], [10.141, 9.05, 20.761], [8.364, 10.408, 18.876], [6.68, 3.904, 18.651], [3.167, 8.295, 17.165], [1.388, 2.388, 21.251], [8.391, 2.39, 21.249], [3.138, 10.297, 22.347], [8.394, 3.756, 22.726], [1.179, 6.877, 15.254], [8.253, 7.867, 19.002], [3.138, 5.05, 22.352], [6.643, 1.272, 20.957], [7.015, 8.336, 11.455], [4.891, 6.198, 22.778], [8.392, 9.004, 22.718], [4.788, 6.922, 17.35], [3.138, 9.049, 20.76], [6.052, 5.5, 17.699], [8.367, 9.098, 14.949], [1.202, 10.472, 18.787], [2.891, 0.387, 14.47], [2.848, 4.308, 15.424], [8.339, 1.415, 17.377], [0.158, 5.529, 17.711], [9.72, 0.086, 14.654], [3.078, 0.738, 17.396], [5.626, 9.111, 13.621], [1.244, 2.666, 18.942]]}, "structure_after_r2SCAN": {"cell_angstrom": [10.5, 10.5, 28.0], "elements": "O Si Si Si O O O Si O O O O O O O Si O O Si Si O O Si O O Si O O Si O Si O Si O Si O O O Si O O O O O Si Si O O O Si O O O O Si O O Si O O O O O Si O Si O Si Si Si O O O O O Hf O Hf O O Hf Hf Hf Hf Hf O O O Hf O O O O Hf O Hf O O O O O O O O O O O O O Hf O Hf Hf O Hf Hf O O O O Hf Hf O O O Hf O O Hf O Hf Hf Hf O O O Hf O O O O Hf O O O O Sc Bi Sc O Bi O O O", "tags": "1110101001101010110001001000111010000111111011110110101010000101001110101111211111112121212222212212122212221221222111112111222111222211221221211111111111", "positions_angstrom": [[0.22, 8.488, 13.148], [7.114, 9.543, 10.404], [0.803, 9.585, 12.035], [6.634, 8.382, 7.48], [6.645, 6.687, 13.546], [3.826, 2.789, 8.795], [8.605, 10.178, 10.207], [9.465, 2.589, 8.248], [0.504, 2.255, 7.784], [8.932, 5.57, 13.271], [0.7, 8.719, 10.614], [0.215, 10.23, 7.742], [9.384, 6.833, 10.855], [9.564, 5.928, 6.06], [6.062, 0.142, 10.916], [0.152, 10.073, 6.106], [2.246, 5.599, 12.446], [7.959, 5.954, 15.711], [8.408, 1.641, 5.811], [4.251, 2.934, 7.255], [5.741, 6.997, 7.482], [4.088, 1.931, 11.177], [5.97, 5.375, 7.403], [7.142, 5.053, 6.339], [7.623, 4.91, 11.14], [5.689, 0.572, 6.073], [8.088, 7.968, 6.937], [10.138, 7.206, 8.371], [9.795, 0.756, 10.47], [2.723, 7.842, 13.739], [6.396, 4.227, 10.344], [8.391, 1.663, 7.446], [3.731, 3.262, 10.333], [6.766, 9.087, 8.922], [2.854, 0.858, 6.119], [1.548, 0.157, 5.447], [4.211, 0.313, 5.403], [0.875, 0.745, 9.928], [0.132, 7.326, 9.93], [5.893, 8.134, 16.744], [4.811, 4.432, 10.763], [9.807, 7.865, 17.188], [2.231, 3.765, 10.6], [4.683, 4.481, 6.956], [9.062, 5.463, 11.671], [5.925, 7.797, 12.638], [4.565, 7.038, 12.12], [9.31, 2.185, 9.833], [3.076, 2.492, 6.194], [7.594, 5.573, 14.2], [1.342, 6.24, 10.058], [6.43, 4.784, 8.839], [10.415, 4.555, 11.469], [9.149, 4.119, 7.851], [3.422, 6.507, 13.142], [2.651, 0.53, 7.729], [2.084, 10.291, 12.695], [9.586, 7.378, 6.838], [9.504, 0.503, 5.412], [8.792, 3.213, 5.412], [6.974, 1.133, 5.222], [6.567, 2.625, 10.526], [6.045, 9.573, 6.567], [5.666, 1.6, 11.44], [5.433, 1.809, 7.11], [8.686, 4.574, 6.358], [10.154, 0.324, 12.006], [1.253, 8.095, 14.374], [1.432, 5.049, 11.147], [1.196, 0.878, 8.363], [5.887, 1.786, 13.004], [10.424, 8.464, 5.94], [9.709, 0.062, 16.9], [1.481, 1.729, 15.404], [9.627, 2.59, 17.026], [8.434, 6.396, 17.509], [9.764, 1.122, 20.968], [4.608, 1.273, 17.438], [4.599, 7.638, 19.078], [8.045, 4.92, 18.771], [6.295, 9.631, 15.299], [9.728, 3.683, 18.675], [9.718, 9.204, 18.675], [6.272, 9.138, 18.691], [6.264, 4.901, 22.356], [4.677, 0.556, 15.318], [4.516, 8.853, 22.721], [4.705, 2.518, 19.017], [4.516, 7.485, 21.251], [4.203, 3.023, 15.746], [2.76, 3.65, 20.771], [6.264, 6.368, 20.962], [9.768, 3.65, 20.774], [9.764, 4.899, 22.359], [2.762, 1.121, 20.965], [6.024, 2.487, 14.842], [4.511, 3.604, 22.721], [1.017, 8.849, 22.722], [6.282, 0.072, 17.233], [9.763, 6.369, 20.966], [4.537, 10.251, 18.922], [1.016, 3.603, 22.733], [1.013, 0.792, 22.783], [8.014, 0.796, 22.782], [1.287, 9.461, 15.26], [8.01, 6.047, 22.78], [6.271, 3.648, 20.773], [4.515, 0.794, 22.775], [6.888, 4.122, 14.256], [4.515, 2.235, 21.25], [6.272, 8.898, 20.768], [0.82, 1.334, 17.307], [1.013, 7.484, 21.248], [1.013, 6.046, 22.78], [8.015, 7.486, 21.248], [1.146, 6.833, 17.245], [8.009, 2.455, 19.119], [6.412, 2.607, 16.979], [7.489, 1.026, 15.192], [2.764, 5.505, 17.058], [9.764, 10.146, 22.354], [2.69, 9.391, 18.726], [1.07, 7.781, 19.103], [3.967, 5.637, 14.405], [2.766, 6.37, 20.966], [6.266, 10.15, 22.352], [9.766, 8.899, 20.767], [8.032, 10.25, 18.89], [6.315, 3.759, 18.666], [2.812, 8.129, 17.162], [1.013, 2.237, 21.257], [8.016, 2.239, 21.255], [2.763, 10.146, 22.352], [8.019, 3.604, 22.732], [0.89, 6.802, 15.248], [7.901, 7.715, 19.014], [2.763, 4.898, 22.357], [6.268, 1.12, 20.963], [6.908, 8.294, 11.432], [4.516, 6.046, 22.783], [8.018, 8.853, 22.724], [4.452, 6.788, 17.296], [2.763, 8.898, 20.766], [5.671, 5.354, 17.72], [8.125, 8.978, 14.947], [0.88, 10.338, 18.816], [2.642, 0.333, 14.591], [2.594, 4.245, 15.293], [8.006, 1.264, 17.41], [-0.198, 5.38, 17.72], [9.47, -0.012, 14.693], [2.753, 0.539, 17.349], [5.506, 9.017, 13.6], [0.896, 2.538, 18.962]]}, "run_times": ["melt and quench of 2 cells with the learned potential PET-MAD, 64 runs (154 atoms): 2,175 to 4,203 s each on 4 vCPUs (AMD EPYC, Intel Xeon).", "r²SCAN relaxation, 128 runs (154 atoms): 75 to 1,168 s each on 16 vCPUs (AMD EPYC, Intel Xeon).", "HSE06 single point, 4 runs (154 atoms): 345 to 671 s each on 16 vCPUs (AMD EPYC, Intel Xeon)."]}